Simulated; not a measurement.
{"formula": "RbCdScSe3", "space_group": "P2_1/m", "property": "band gap", "method": {"name": "HSE06, without phonons or spin–orbit coupling, but for the values that name the coupling", "program": "dft", "known_error": "In our tests on 150 semiconductors to which it gave 1 to 4 eV, HSE06 missed the measured gap by 0.3 eV on average, and was up to about 1 eV too narrow in ionic ones."}, "notes": ["The change that spin–orbit coupling makes to the gap is from HSE06 made self-consistent with it.", "In our tests on 16 gaps under 4 eV, HSE06 with the coupling was 0.2 eV narrower than measured on average, and it can be 1 eV narrower in an ionic crystal."], "structure": {"cell": {"a": 8.803, "b": 4.087, "c": 10.075, "beta": 109.71}, "sites": [["Rb", "2e", 0.2262, 0.25, 0.2503], ["Cd", "2e", 0.0833, 0.25, 0.6152], ["Sc", "2e", 0.6685, 0.25, 0.1261], ["Se", "2e", 0.12, 0.25, 0.8791], ["Se", "2e", 0.5268, 0.25, 0.8523], ["Se", "2e", 0.7613, 0.25, 0.4463]], "relaxed_in": "r²SCAN+rVV10", "starting_structure": "a calculated one from the Alexandria database"}, "values": {"band_gap_eV": 2.67, "gap_type": "direct", "valence_top_at": "Γ", "conduction_bottom_at": "Γ", "least_direct_gap_eV": 2.67, "band_gap_with_spin_orbit_eV": 2.54, "least_direct_gap_with_spin_orbit_eV": 2.54}, "ground_state": {"method": "r²SCAN+rVV10", "program": "dft", "energy_above_hull_meV_per_atom": 41, "band_gap_eV": 2.05, "magnetic_order": "none"}, "run_times": {"this_property": ["HSE06 single point with band energies, 2 runs (12 atoms): 21 s (12 k-points, bands at 7 k-points) and 51 s (36 k-points, bands at 5 k-points) on 16 vCPUs (Intel Xeon).", "r²SCAN+SOC single point with band energies (12 atoms, 18 k-points, with a search for the band edges over many further k-points): 19 s on 16 vCPUs (Intel Xeon).", "HSE06+SOC single point with band energies (12 atoms, 12 k-points, bands at 1 k-point): 45 s on 32 vCPUs (Intel Xeon).", "r²SCAN single point, 2 runs (12 atoms): 10 s (32 k-points) and 25 s (120 k-points) on 4 vCPUs (Intel Xeon).", "r²SCAN single point with band energies (12 atoms, 32 k-points, bands at 89 k-points): 22 s on 16 vCPUs (AMD EPYC).", "r²SCAN single point with band energies (12 atoms, 32 k-points, bands at 26 k-points): 21 s on 4 vCPUs (Intel Xeon).", "Together these used 58 vCPU-minutes."]}}